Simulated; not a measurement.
{"kind": "the pinning of a ferroelectric domain wall by a point defect", "material": "Hf₀.₅Zr₀.₅O₂ (ordered, in planes that alternate along c)", "phase": "the polar orthorhombic phase (Pca2₁), with its long axis a, its polar and spacer layers of oxygen stacked along b, and its polar axis c. Its non-polar parent is taken as the cubic fluorite", "condition": "on its own relaxed lattice", "wall": "180° wall on (100), with the tetragonal pattern reversed and the polar layers in register", "domains": "B is A under the operation (a,b,−c) about a cation's site of the cubic fluorite. The tetragonal pattern is the oxygen columns' alternating shift along a.", "route": "As the wall moves, the threefold oxygens pass through the cations' plane, into the next tetrahedron along c.", "defect": "Ta in place of Hf, with a charge of +1", "site": "at (0, 0, 0) of the non-polar parent's cell", "method": "Plane-wave PAW DFT at 0 K, with no applied field and no zero-point energy, in our DFT code, whose builds are named with the runs below. The main method is r²SCAN+rVV10, on whose forces the structures were relaxed. The periodic cell has 192 sites and two walls, and is 42 Å long. Its vectors are held at the clean cell's, midway through a step. The defect repeats every 7.1 Å along the wall, one to 51 Å², and every energy is for that area. A uniform background balances its charge, with no correction. Its images make a charged sheet, whose field can attract a wall that is more polarisable than a domain. One wall was put at 6 places, 2.6 Å apart. At each, the defect began on its own site, wherever the switching had carried that, and its diffusion wasn't searched. Deep in a domain the defect lies 11.8 Å or more from either wall. Each time DFT relaxed it, the learned potential PET-MAD then relaxed 11 shaken copies, and DFT tried the lowest other forms that it found, and those from the wall's other places, if any. PET-MAD also relaxed up to 10 starts each time with one nearby oxygen moved by about 1 Å. DFT tried up to three low forms from those, and any like forms from the other places, short of a hop, which lowered none of the structures. A wall's stated distance leaves out any slide or lean of under a fifth of a step. At its lowest place, the host's moves and any empty site count from a clean cell whose wall lies only about there, which can shift them by 0.1 Å or more. A climbing elastic band joins each place to the next. It began on the clean wall's path, and on another too where PET-MAD found a lower one from other orders of the moving rows. The values in r²SCAN, PBEsol, LDA and HSE06 are single points on the main method's structures, stretched to each one's own lattice, which tend to agree better than separate relaxations would. Our DFT code's energies are on a shifted 2×2×1 k-mesh, at a cutoff of 540 eV (510 in HSE06). Its search for lower electronic states was on for each of those points, which were closed shells, without spin.", "numerical_checks": "For 55 cases in AlN, GaN and ZnO, a cell of 1.5 or 2 times the area, with longer columns, changed 54 bindings by 0.012 eV on average (7% of their mean size, and 0.15 eV at most, though some under 0.04 eV rose by half or more), and one by 0.22 eV, or 46% (GaN's N vacancy with a charge of +3, which took another form in the wider cell). But the barrier through the defect, less the clean wall's, fell in 46 of the 47 that have one, on average by about 100% of its mean size, and in nine enough to change its sign. For three defects in PbTiO₃, at 2.25 times the area, those two changes were 27% and 87%. For six at HfO₂'s Pbca wall, at twice the area, they were 7% and 104%, and for a charged vacancy the second changed sign. At another of HfO₂'s (010) walls three bindings fell by 8 to 38%, most for a charged vacancy that had held the wall partway through a step. So barriers, and such bindings, hold only for the cell that is named. Other walls of fluorites, and the niobates, hadn't been compared so. In 16 cases VASP's bindings on the same structures differed by 4% on average. Three times as many shaken copies changed none of 15 defects in AlN, HfO₂ and PbTiO₃ by over 1 meV, but shakes can miss a lower form altogether. Only fluorites can have had such starts, and the method says if they did. ", "series": ["The 180° wall on (100), with the tetragonal pattern reversed and the polar layers in register, moving so that the threefold oxygens pass through the cations' plane, into the next tetrahedron along c, in Hf₀.₅Zr₀.₅O₂ (ordered, in planes that alternate along c), on its own relaxed lattice, with a defect at (0, 0, 0) of the non-polar parent's cell, in a supercell of 192 sites, changing the defect", "The 180° wall on (100), with the tetragonal pattern reversed and the polar layers in register, moving so that the threefold oxygens pass through the cations' plane, into the next tetrahedron along c, with Ta in place of a cation, with a charge of +1, at (0, 0, 0) of the non-polar parent's cell, in a supercell of 192 sites, changing the crystal"], "lab_check": "No measured wall energy, barrier or binding energy was found for HfO₂ or ZrO₂, so these values are unchecked. Of the first twelve 180° walls calculated in Hf₀.₅Zr₀.₅O₂, the main method's lowest is the one that is locally Pbca, which is the one that has been imaged (PMC8814215). That is a weak test, since earlier calculations agree. A preprint's line scans find more La at two of HfO₂'s walls than in the domains (arXiv:2603.15041), and our mark, set beforehand, was that La paired with a vacancy binds by over 0.05 eV at more than half of the walls. It does so at four of the six that were calculated, one of them by only 0.07 eV, and the other two give no binding, since the vacancy hops. That too is weak, as it tests only a sign, and our rule for telling a hop was settled after those runs.", "frame": "The wall lies in the xy plane, with the domain A above it and B below, and a step moves it upwards, so that B grows. From the non-polar parent, A's cations are shifted against its anions towards +x, and B's towards −x, and at a 90° wall both towards +z as well. A row is a line of atoms along x.", "meanings": "The binding energy is how far the lowest of the wall's places lies below the defect deep in the domain that it prefers. It's about zero or negative for a defect that repels the wall. The highest climb is the largest rise from any place to a later one as the wall passes, where steps beyond those calculated are taken to have the clean barrier.", "binding_energy_eV": {"r²SCAN+rVV10": 0.078, "r²SCAN": 0.082, "PBEsol": 0.077, "LDA": 0.077, "HSE06": 0.084}, "energy_deep_in_B_less_that_deep_in_A_eV": {"r²SCAN+rVV10": -0.003, "r²SCAN": -0.004, "PBEsol": -0.005, "LDA": -0.003, "HSE06": -0.007}, "clean_wall's_barrier_eV": {"r²SCAN+rVV10": 0.112, "r²SCAN": 0.105, "PBEsol": 0.116, "LDA": 0.138, "HSE06": 0.106}, "barrier_of_the_step_through_the_defect_upwards_and_downwards_eV": {"r²SCAN+rVV10": [0.242, 0.176], "r²SCAN": [0.234, 0.168], "PBEsol": [0.222, 0.149], "LDA": [0.236, 0.159], "HSE06": [0.235, 0.164]}, "highest_climb_to_pass_the_defect_upwards_and_downwards_eV": {"r²SCAN+rVV10": [0.242, 0.192], "r²SCAN": [0.234, 0.191], "PBEsol": [0.222, 0.198], "LDA": [0.236, 0.219], "HSE06": [0.235, 0.196]}, "agreement": "The methods agree on the sign of the defect's binding energy to the wall, and span 8% of the largest value. The methods agree on the sign of the barrier of the step through the defect, as the mean of its two directions, less the clean wall's, and span 39% of the largest value. The methods agree on the sign of the highest climb to pass the defect, in the harder direction, less the clean wall's barrier, and span 25% of the largest value.", "as_the_wall_passes": {"states": ["defect deep in A", "wall 6.5 Å below the defect", "top of band 1", "wall 3.9 Å below the defect", "top of band 2", "wall 1.2 Å below the defect", "top of band 3", "wall 1.4 Å above the defect", "top of band 4", "wall 4.0 Å above the defect", "top of band 5", "wall 6.6 Å above the defect", "defect deep in B"], "energies_eV": {"r²SCAN+rVV10": [0.0, -0.01, 0.069, -0.014, 0.045, -0.08, 0.162, -0.015, 0.078, -0.008, 0.116, 0.008, -0.003], "r²SCAN": [0.0, -0.011, 0.058, -0.014, 0.036, -0.086, 0.148, -0.02, 0.067, -0.01, 0.109, 0.007, -0.004], "PBEsol": [0.0, -0.011, 0.066, -0.016, 0.047, -0.082, 0.14, -0.008, 0.076, -0.008, 0.116, 0.007, -0.005], "LDA": [0.0, -0.01, 0.087, -0.018, 0.059, -0.081, 0.156, -0.003, 0.096, -0.006, 0.136, 0.008, -0.003], "HSE06": [0.0, -0.013, 0.052, -0.016, 0.045, -0.09, 0.145, -0.019, 0.06, -0.01, 0.11, 0.008, -0.007]}}, "in_r²SCAN+rVV10": {"clean_wall_energy_mJ_per_m2": 250, "single_domain": {"lattice_Å": {"a": 5.251, "b": 5.039, "c": 5.063}, "change_of_polarisation_as_the_wall_passes_by_Berry_phases_µC_per_cm2": 134.4}, "deep_in_A": {"Ta in place of Hf": {"distances_to_the_nearest_counter_ions_Å": [1.92, 2.04, 2.04, 2.05, 2.05, 2.15, 2.2, 3.34], "Bader_charge": 3.04}, "furthest_move_of_a_host_atom": "O, by 0.11 Å"}, "deep_in_B": {"Ta in place of Hf": {"distances_to_the_nearest_counter_ions_Å": [1.92, 2.04, 2.04, 2.05, 2.05, 2.15, 2.2, 3.33], "Bader_charge": 3.04}, "furthest_move_of_a_host_atom": "O, by 0.11 Å"}, "at_the_lowest_of_the_wall's_places": {"Ta in place of Hf": {"distances_to_the_nearest_counter_ions_Å": [1.9, 2.0, 2.06, 2.1, 2.12, 2.12, 2.17, 3.23], "Bader_charge": 3.04}, "furthest_move_of_a_host_atom": "O, by 0.12 Å"}}, "from_the_last_filled_level_to_the_first_empty_one_on_the_k-mesh_deep_in_A_deep_in_B_and_at_the_lowest_place_eV": {"about": "The charged sheet bends the bands across this cell, which can narrow these by 1 eV or more, and in a squat cell its images can widen them. So they're neither the crystal's gap nor a lone defect's level.", "r²SCAN+rVV10": [3.51, 3.39, 3.73], "HSE06": [4.57, 4.44, 4.76], "with_the_walls_and_no_defect": {"r²SCAN+rVV10": 4.36, "HSE06": 5.48}}, "structure_in_r²SCAN+rVV10": {"about": "The atoms within 3.9 Å of the defect at the lowest of the wall's places, in Å from it.", "atoms": ["Ta 0.000 0.000 0.000", "O 0.317 -1.714 -0.759", "O 0.564 -0.904 1.696", "O 1.311 0.728 -1.406", "O -1.145 1.035 -1.428", "O 1.225 1.376 1.043", "O -1.897 -0.873 0.366", "O -1.225 1.341 1.180", "O 3.081 -0.894 0.414", "O 0.266 3.204 -0.746", "Zr 2.517 0.030 2.289", "Zr -2.538 0.032 2.291", "Zr 2.466 2.366 -0.324", "Zr -2.516 2.336 -0.318", "Hf 0.196 2.331 -2.625", "Hf -0.005 2.376 2.621", "O -0.413 -0.964 -3.380", "Zr 2.547 -2.703 -0.318", "O 2.354 -1.887 -2.207", "Zr -2.597 -2.673 -0.324", "Hf -0.013 -2.685 2.621", "Zr -2.372 -0.020 -2.951", "Hf 0.217 -2.724 -2.639"]}, "run_times": ["r²SCAN+rVV10 relaxation of the unit cell in our DFT code, with starts or steps proposed by the learned potential PET-MAD, and its Berry phases (12 atoms): 55 s on 8 vCPUs (AMD EPYC).", "r²SCAN+rVV10 relaxations and elastic bands of a clean wall in our DFT code, with starts or steps proposed by the learned potential PET-MAD and a rough term for long-range fields (96 atoms): 1,049 s on 16 vCPUs (AMD EPYC).", "r²SCAN+rVV10 single points in our DFT code, with a search for lower electronic states, 3 runs (96 to 192 atoms): 514 to 3,483 s each on 16 vCPUs (AMD EPYC, Intel Xeon).", "r²SCAN+rVV10 relaxations and elastic bands of the clean wall in the defect's cell, in our DFT code, with starts or steps proposed by the learned potential PET-MAD (192 atoms): 2,527 s on 32 vCPUs (AMD EPYC).", "r²SCAN+rVV10 relaxations of the defect with the wall at one place, in our DFT code, with starts or steps proposed by the learned potential PET-MAD, 8 runs (192 atoms): 238 to 540 s each on 16 vCPUs (AMD EPYC, Intel Xeon).", "r²SCAN+rVV10 relaxations in our DFT code, where the defect's forms at the wall's places differed, from each other's: 8 s on 16 vCPUs (Intel Xeon).", "a search by the learned potential PET-MAD for forms of the defect with one anion moved far, and r²SCAN+rVV10 relaxations in our DFT code of any low ones, 8 runs: 79 to 214 s each on 16 vCPUs (AMD EPYC, Intel Xeon).", "r²SCAN+rVV10 elastic bands of one step of the wall, in our DFT code, with starts or steps proposed by the learned potential PET-MAD, 5 runs (192 atoms): 1,304 to 2,552 s each on 16 vCPUs (AMD EPYC, Intel Xeon).", "r²SCAN relaxation of the unit cell in our DFT code, with starts or steps proposed by the learned potential PET-MAD, and its Berry phases (12 atoms): 61 s on 8 vCPUs (AMD EPYC).", "r²SCAN single points in our DFT code, with a search for lower electronic states, 2 runs (192 atoms): 1,567 to 2,463 s each on 16 vCPUs (AMD EPYC).", "PBEsol relaxation of the unit cell in our DFT code, with starts or steps proposed by the learned potential PET-MAD, and its Berry phases (12 atoms): 62 s on 8 vCPUs (AMD EPYC).", "PBEsol single points in our DFT code, with a search for lower electronic states, 2 runs (192 atoms): 370 to 900 s each on 16 vCPUs (Intel Xeon).", "LDA relaxation of the unit cell in our DFT code, with starts or steps proposed by the learned potential PET-MAD, and its Berry phases (12 atoms): 55 s on 8 vCPUs (AMD EPYC).", "LDA single points in our DFT code, with a search for lower electronic states, 2 runs (192 atoms): 613 to 695 s each on 16 vCPUs (AMD EPYC, Intel Xeon).", "HSE06 relaxation of the unit cell in our DFT code, with starts or steps proposed by the learned potential PET-MAD (12 atoms): 60 s on 8 vCPUs (AMD EPYC).", "HSE06 single points in our DFT code, with a search for lower electronic states, 2 runs (192 atoms): 3,895 to 9,230 s each on 32 vCPUs (AMD EPYC)."]}